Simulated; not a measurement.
{"formula": "TlIn4I5", "space_group": "R-3m", "property": "band gap", "method": {"name": "HSE06, without phonons or spin–orbit coupling, but for the values that name the coupling", "program": "dft", "known_error": "In our tests on 31 oxides and halides of Zn, Cd, Ga, In, Ge, Sn or Sb, HSE06's gap was nearly always narrower than the measured one, by 0.55 eV on average."}, "notes": ["The change that spin–orbit coupling makes to the gap is from HSE06 made self-consistent with it.", "In our tests on five halides of Tl or Pb, HSE06's gap with the coupling was 0.4 to 1.0 eV narrower than the measured one.", "Coordinates of k are in the reciprocal axes of the conventional cell."], "structure": {"cell": {"a": 4.877, "c": 59.663}, "sites": [["Tl", "3a", 0, 0, 0], ["In", "6c", 0, 0, 0.1998], ["In", "6c", 0, 0, 0.4006], ["I", "3b", 0, 0, 0.5], ["I", "6c", 0, 0, 0.1004], ["I", "6c", 0, 0, 0.2993]], "relaxed_in": "r²SCAN+rVV10", "starting_structure": "a calculated one from the Alexandria database"}, "values": {"band_gap_eV": 1.68, "gap_type": "direct", "valence_top_at": "zone-boundary point k = (0, 0, 1.5)", "conduction_bottom_at": "zone-boundary point k = (0, 0, 1.5)", "least_direct_gap_eV": 1.68, "band_gap_with_spin_orbit_eV": 1.58, "least_direct_gap_with_spin_orbit_eV": 1.58}, "ground_state": {"method": "r²SCAN+rVV10", "program": "dft", "energy_above_hull_meV_per_atom": 54, "band_gap_eV": 1.36, "band_gap_with_spin_orbit_eV": 1.26, "magnetic_order": "none"}, "notes_on_the_results": {"notes": ["The valence bands are as high at the zone-boundary point k = (0.5, 0, 0.5), to within 0.01 eV."]}, "run_times": {"this_property": ["HSE06 single point with band energies, 2 runs (10 atoms): 19 s (16 k-points, bands at 2 k-points) and 87 s (49 k-points, bands at 4 k-points) on 16 vCPUs (Intel Xeon).", "HSE06+SOC single point with band energies (10 atoms, 16 k-points, bands at 2 k-points): 2.2 min on 32 vCPUs (Intel Xeon).", "Together these used 99 vCPU-minutes."]}}